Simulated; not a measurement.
{"formula": "KUO3", "space_group": "Pm-3m", "property": "magnetic ordering temperature, exchange couplings and magnons", "method": {"name": "r²SCAN+U (U = 1 eV on uranium) fit to collinear orders' energies, with a classical Monte Carlo", "program": "The DFT code and UppASD 6.0.2", "known_error": "Our tests had too few crystals with such spins to give its error."}, "notes": ["The couplings are from the energies of collinear orders, with the relaxed crystal held. 14 runs were made, in cells of up to 20 atoms. The k-meshes have 32 to 64 points.", "The Curie–Weiss temperature is much rougher than an ordering temperature, and can have the wrong sign where couplings compete.", "With the same couplings, quantum spins S would have mean-field and Curie–Weiss temperatures (S + 1)/S times as large as these classical ones.", "With a U the couplings and magnons may still be too strong. Classical spins order too low, which can hide that in the temperature.", "The remaining notes are on the crystal's structure and ground state.", "The ground state's moments on uranium are the spins alone, without the orbital moments that spin–orbit coupling brings. The real moments on uranium, and their order, may be quite different, or they may vanish.", "In our tests on UO₂, CeO₂ and CeF₃, the gap in r²SCAN+U was about 1 to 3 eV too narrow (against the measured gaps in Chen and Kaltsoyannis, J. Phys. Chem. C 126, 11426, 2022; Lukens et al., Chemical Science, 2023; and Itoh et al., Journal of Luminescence, 2009).", "With spin–orbit coupling a gap in r²SCAN+U is usually too narrow, so it needn't be nearer the real one than the gap without.", "r²SCAN+U can choose the wrong magnetic order, or give one to a crystal that really has none."], "values": {"neel_temperature_K": null}, "structure": {"cell": {"a": 4.308}, "sites": [["K", "1a", 0, 0, 0], ["U", "1b", 0.5, 0.5, 0.5], ["O", "3c", 0, 0.5, 0.5]], "relaxed_in": "r²SCAN+U (U = 1 eV on uranium)", "starting_structure": "a calculated one from the Materials Project"}, "measured": ["The measured magnetic order is antiferromagnetic, in a G-type pattern, at low temperature (quoted by Bes et al., Journal of Synchrotron Radiation, 2022).", "The measured Néel temperature is about 17 K, by magnetic susceptibility (quoted by Bes et al., Journal of Synchrotron Radiation, 2022).", "A real order can be non-collinear, or repeat over a longer distance than any of the few arrangements that are calculated."], "ground_state": {"method": "r²SCAN+U", "program": "dft", "energy_above_hull_meV_per_atom": 0, "magnetic_order": "antiferromagnetic"}, "notes_on_the_results": {"notes": ["Because of the f moments of U, none of the figures below is given as a value.", "They are fitted to E = −Σ J e·e over pairs of unit vectors, so a positive J favours parallel spins. There are 4 couplings, out to 8.6 Å, which take in those of longer bonds. Of the couplings, 1 is too small to tell from none, and taken as none. The fit misses the energies by 0.00 meV per spin, where those energies span 16 meV per spin. The spins are U 1.0 μB, by the orders' net moments. Spin–orbit coupling is left out, and the functional describes the f moments of U badly, so what follows may be far from the truth.", "The chief couplings in meV, each with the first atom's number of such neighbours and how their spins lie: U–U −2.63 (6 at 4.31 Å, opposed), 0.00 (8 at 7.46 Å, opposed), 0.00 (6 at 8.62 Å, parallel).", "All of one atom's couplings add up to: U +15.8 meV. In such a sum each counts as positive where it favours this order. In the model, parallel spins lie 16 meV per spin above this order, with the structure held.", "In the model this order is stable against every small turn, so no spiral, canting or other order lies lower.", "In a classical Monte Carlo (UppASD) it orders at 44 K, against 61 K in mean field. The Curie–Weiss temperature is −61 K.", "Magnons, by UppASD's linear spin-wave theory without anisotropy: their band is 32 meV wide, and long waves travel at 12 km/s."]}, "run_times": {"this_property": ["r²SCAN+U single point, 14 runs (spin-polarised): from 13 s (10 atoms, 64 k-points) to 53 s (20 atoms, 36 k-points) on 4 vCPUs (AMD EPYC), summing to 7.6 min.", "UppASD, classical Heisenberg Monte Carlo temperature scan with the model's ground state and spin waves (2 spins and 20 couplings per cell, supercells of some thousands of spins): 21 s on 16 vCPUs (AMD EPYC).", "Together these used 36 vCPU-minutes."]}}